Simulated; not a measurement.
{"formula": "CoSnO3", "space_group": "R3c", "property": "surface energy and band edges", "of": {"face": "(0 1 -1 2)", "terminations": ["O, with Co at 0.31 Å beneath it as cut", "O, with Sn at 0.37 Å beneath it as cut"]}, "method": {"name": "r²SCAN+U (U = 2.3 eV on Co) on a slab", "program": "dft"}, "notes": ["The cut breaks 6.8 Co–O (2.04 Å) and 6.8 Sn–O (2.04 Å) bonds per nm², for the two new faces together.", "The slab's two sides differ, so its energy and stress are their means, and any pair of numbers is in the order of the terminations.", "With a U, the d or f electrons at a face may have several states, and no other was sought.", "The slab is bare and stoichiometric. A learned potential (PET-OMat) chose its cut.", "The values leave out spin–orbit coupling.", "The remaining notes are on the crystal's structure and ground state.", "In our tests on oxides, the gap in r²SCAN with a U missed measured ones by 0.5 eV on average, and was about as often too wide as too narrow.", "r²SCAN+U can choose the wrong magnetic order, or give one to a crystal that really has none."], "caution": "Some of these results are doubtful; see the notes after them.", "structure": {"cell": {"a": 5.285, "c": 13.996}, "sites": [["Co", "6a", 0, 0, 0], ["Sn", "6a", 0, 0, 0.2128], ["O", "18b", 0.0382, 0.3601, 0.2796]], "relaxed_in": "r²SCAN+U (U = 2.3 eV on Co)", "starting_structure": "a calculated one from the Alexandria database", "slab": {"atoms": 50, "thickness_A": 19.2, "surface_cell": {"a": 5.28, "b": 5.57, "gamma": 90.0}}}, "values": {"mean_surface_energy_J_per_m2": null, "ionisation_energy_eV": null, "electron_affinity_eV": null}, "ground_state": {"method": "r²SCAN+U", "program": "dft", "energy_above_hull_meV_per_atom": 11, "magnetic_order": "antiferromagnetic"}, "notes_on_the_results": {"notes": ["Those differ slightly, which adds to the error of any difference between the runs, and can by itself fail a check.", "As cut, the slab has an electric field inside, from a polar cut or from charge that passes between its sides, and it wasn't relaxed. Another termination of this face needn't have one. Such a field tilts a slab's levels, and makes its energy depend on its thickness. So its figures are unreliable, and none is given as a value."], "on_the_method": {"known_error": "None applies, since it gives no value."}}, "run_times": {"this_property": ["The learned potential PET-OMat, first guess at the structure, which DFT may not use (10 atoms): 8 s on 4 vCPUs (AMD EPYC).", "The learned potential PET-OMat, screening and relaxations of candidate slabs, 4 runs (at most 96 atoms): from 63 s (1 face) to 2.4 min (13 faces) on 16 vCPUs, summing to 6.1 min.", "r²SCAN+U single point (50 atoms, 16 k-points, spin-polarised, cell with vacuum): 18 min on 16 vCPUs (Intel Xeon).", "r²SCAN+U single point (50 atoms, 121 k-points, spin-polarised, cell with vacuum): 71 min on 32 vCPUs (Intel Xeon).", "r²SCAN+U single point, 5 runs (spin-polarised): from 22 s (10 atoms, 96 k-points) to 79 s (20 atoms, 72 k-points) on 4 vCPUs (Intel Xeon), summing to 3.7 min.", "r²SCAN+U single point, 22 runs (spin-polarised): from 28 s (30 atoms, 16 k-points, cell with vacuum) to 18 min (50 atoms, 110 k-points, cell with vacuum) on 16 vCPUs, summing to 2.0 h.", "r²SCAN+U single point (100 atoms, 66 k-points, spin-polarised, cell with vacuum): 31 min on 32 vCPUs (Intel Xeon).", "r²SCAN+U relaxation in a fixed cell, with its SCF unconverged (30 atoms, 16 k-points, spin-polarised, cell with vacuum): 7.2 min on 16 vCPUs (Intel Xeon).", "r²SCAN+U relaxation in a fixed cell (30 atoms, 16 k-points, spin-polarised, cell with vacuum, 11 steps): 56 min on 16 vCPUs (Intel Xeon).", "r²SCAN+U relaxation in a fixed cell, 18 runs (spin-polarised): from 19 s (10 atoms, 96 k-points, 5 steps) to 14 min (50 atoms, 49 k-points, cell with vacuum, 6 steps) on 16 vCPUs, summing to 74 min.", "r²SCAN+U single point with band energies, 2 runs (spin-polarised, cell with vacuum): 4.4 min (60 atoms, 24 k-points, bands at 29 k-points) and 11 min (50 atoms, 121 k-points, bands at 38 k-points) on 16 vCPUs (Intel Xeon).", "r²SCAN+U single point with band energies (10 atoms, 4×4×4 k-mesh, bands at 1 k-point, spin-polarised): 20 s on 4 vCPUs (Intel Xeon).", "HSE06 single point with band energies (10 atoms, 4×4×4 k-mesh, bands at 1 k-point, spin-polarised): 38 s on 16 vCPUs (AMD EPYC).", "HSE06 single point, with its SCF unconverged, 2 runs (spin-polarised, cell with vacuum): 14 min (30 atoms, 16 k-points) and 28 min (60 atoms, 12 k-points) on 16 vCPUs (Intel Xeon).", "HSE06 single point, 3 runs (spin-polarised, cell with vacuum): from 82 min (40 atoms, 9 k-points) to 2.6 h (30 atoms, 16 k-points) on 16 vCPUs (Intel Xeon), summing to 6.3 h.", "HSE06 single point, unfinished (60 atoms, 12 k-points, spin-polarised, cell with vacuum): 6.7 h on 16 vCPUs (AMD EPYC).", "Together these used 354 vCPU-hours.", "These runs were for 5 cuts of its faces together."]}}